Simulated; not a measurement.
{"formula": "CuInS2", "space_group": "I-42d", "property": "the elastic constants, and the bulk, shear and Young's moduli, in HSE06", "method": {"name": "small strains in HSE06, starting from the crystal as relaxed in HSE06", "program": "dft", "run_in": "HSE06", "as_run": ["The DFT code strained the relaxed crystal in HSE06. Its stresses are corrected for a coarse k-mesh by runs of r²SCAN."], "in_general": "The crystal is relaxed in HSE06, with D3 dispersion if its ground state is in HSE06+D3 or has layers, chains or molecules, and strained slightly along each independent direction, in its magnetic order. Each cell's atoms are relaxed on a coarse k-mesh, and r²SCAN's change of stress on a fine one corrects for that, except in magnetic, correlated or nearly gapless insulators. The moduli are Hill's means at 0 K. The DFT code relaxes the crystal and each strained cell's atoms, and gives the stresses. Our own scripts combine them and fit the constants."}, "notes": ["The DFT code strained the relaxed crystal in HSE06. Its stresses are corrected for a coarse k-mesh by runs of r²SCAN."], "values": {"bulk_modulus_in_HSE06_in_GPa": 67, "shear_modulus_in_HSE06_in_GPa": 27, "Young's_modulus_in_HSE06_in_GPa": 72}, "structure": {"cell": {"a": 5.55, "c": 11.199}, "sites": [["Cu", "4a", 0, 0, 0], ["In", "4b", 0, 0, 0.5], ["S", "8d", 0.229, 0.25, 0.125]], "relaxed_in": "HSE06", "starting_structure": "a measured one from the Crystallography Open Database"}, "notes_on_the_results": {"notes": ["Elastic constants in GPa (atoms relaxed under strains of about 1%, x along a and y in the plane of a and b): C₁₁ = 87.3, C₁₂ = 55.7, C₁₃ = 57.3, C₃₃ = 91.7, C₄₄ = 39.6, C₆₆ = 37.5.", "A polycrystal, by Hill's mean: bulk modulus 67.4 GPa, shear modulus 27.2 GPa, Young's modulus 71.9 GPa, Poisson's ratio 0.32.", "Held at the hybrid's lattice and not its own, and with its atoms relaxed, r²SCAN gives a bulk modulus of 67.9 GPa and a shear modulus of 27.5 GPa."]}, "run_times": {"this_calculation": ["r²SCAN relaxation in a fixed cell for the elastic constants, 5 runs (8 atoms, 12×12×12 k-mesh): from 32 s (3 steps) to 3.5 min (5 steps) on 16 vCPUs, summing to 10 min.", "HSE06 relaxation in a fixed cell for the elastic constants, 4 runs (8 atoms, 75 k-points): from 98 s to 3.4 min (both of those: 4 steps) on 16 vCPUs, summing to 10 min.", "r²SCAN single point for the elastic constants, 4 runs (8 atoms, 75 k-points): 9 to 10 s each on 4 vCPUs (Intel Xeon), summing to 38 s.", "r²SCAN single point for the elastic constants, 4 runs (8 atoms, 12×12×12 k-mesh): 18 to 56 s each on 16 vCPUs, summing to 2.5 min.", "Together these used 6.1 vCPU-hours."]}}